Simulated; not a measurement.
{"formula": "BaInVF6", "space_group": "P3m1", "property": "lattice thermal conductivity", "of": {"temperature_K": 300}, "method": {"name": "the phonons' Boltzmann equation with three-phonon, four-phonon and isotope scattering but none by spins, and wave-like tunnelling between branches, on forces from r²SCAN+U", "program": "The DFT code, phono3py 4.13 and FourPhonon 1.3, with our own scripts for the force constants", "known_error": "In our tests near 300 K, some in PBEsol, crystals that were too anharmonic for this method or had imaginary modes came out at 0.3 to 4 times the measured value."}, "notes": ["The crystal is taken as perfectly ordered, and any mixing of its elements on one kind of site, as in a solid solution, would usually lower the conductivity, and greatly if their masses differ widely.", "The forces are those of the ferromagnetic state that was calculated, at 0 K. Heat that the spins carry is left out, and so is their scattering of phonons. That scattering would lower the lattice's part, above all where the spins are disordered. In our test at 300 K, MnF₂, MnO and MnTe, and NiO and Fe₂O₃ with a U, came out at 0.7 to 1.4 times their measured conductivities, but Cr₂O₃ at 3.4 times.", "An element's sites are numbered in the order in which the structure lists them.", "Wavevectors q are in the reciprocal axes of the conventional cell.", "The remaining notes are on the crystal's structure and ground state.", "In our tests on five chlorides and bromides, the gap in r²SCAN with a U was up to 1.5 eV too narrow. We have tested no fluoride, whose gap may be several eV too narrow.", "r²SCAN+U can choose the wrong magnetic order, or give one to a crystal that really has none."], "caution": "Some of these results are doubtful; see the notes after them.", "structure": {"cell": {"a": 5.814, "c": 4.627}, "sites": [["Ba", "1a", 0, 0, 0], ["In", "1b", "1/3", "2/3", 0.4671], ["V", "1c", "2/3", "1/3", 0.685], ["F", "3d", 0.5075, 0.4925, 0.9221], ["F", "3d", 0.8346, 0.1654, 0.4743]], "relaxed_in": "r²SCAN+U (U = 1 eV on V)", "starting_structure": "a calculated one from the Alexandria database"}, "values": {"conductivity_W_per_m_K": null}, "ground_state": {"method": "r²SCAN+U", "program": "dft", "energy_above_hull_meV_per_atom": 49, "magnetic_order": "ferromagnetic", "kind_of_order_is_decided_in_this_method": false}, "notes_on_the_results": {"notes": ["The conductivity isn't settled, since at 300 K the calculated widths of its phonons are on average 14.3% of their frequencies, and we trust this perturbation theory only up to 8%. Without four-phonon scattering, whose calculated rates are unsure once they are so high, the mean width would be 8.2%. The fitted force constants give no imaginary phonon.", "The solution itself came to 0.70 W/(m K), as a mean over directions. That and the figures below may be far off, and count as no values. In our tests, crystals that were too anharmonic mostly came out at 0.4 to 0.9 times their measured conductivities, but CuI at 4 times. The force constants were fitted to the forces in 158 randomly displaced supercells, with Born charges found by perturbation theory with PBEsol+U, on the crystal as relaxed in that, with a U of 2.4 eV on V.", "By direction, the solution came to 0.74 W/(m K) in the plane of a and b, and 0.63 along c.", "The heat capacity is 2.45 MJ/(m³ K). In displacements as large as classical thermal motion's, the cubic forces are 21% of the harmonic ones. The strongest bonds set that figure, which says little of a loosely held atom. Over all the modes, most of which carry little heat, the phonons' widths are on average 14.3% of their frequencies, and would be 8.2% without four-phonon scattering. Four-phonon collisions make 34% of the scattering of those that carry the heat.", "Half of the heat is carried by phonons below 85 cm⁻¹, and nine tenths below 378, in a spectrum that reaches 562 and whose widest gap runs from 380 to 443. Half is carried by free paths of over 0.57 nm, in modes that hold 8.1% of the heat capacity. Half is carried by phonons that are faster than 1.4 km/s, and half by those that live longer than 0.45 ps. These medians follow whichever modes still carry the heat, so more scattering can raise them.", "By frequency, in steps of 100 cm⁻¹ from zero, the shares of the heat are 56, 13, 14, 7, 4 and 6%. By branch, counted from the lowest at each wavevector, the first 6 carry 12, 16, 13, 4, 4 and 2%, and the other 21 together 51%.", "These are the 8 modes with the largest shares of the heat on this mesh of 1,053 wavevectors, each with its number of equivalent wavevectors, its frequency, speed and lifetime, and their joint share: branch 3 at q = (1/9, 0, 0), ×6, 29 cm⁻¹, 3.6 km/s, 2.2 ps, 3.0%; branch 2 at q = (1/9, 0, 0), ×6, 15 cm⁻¹, 2.0 km/s, 6.4 ps, 2.8%; branch 3 at q = (0, 0, 1/13), ×2, 20 cm⁻¹, 3.6 km/s, 6.4 ps, 2.2%; branch 1 at q = (1/9, 0, 0), ×6, 14 cm⁻¹, 1.9 km/s, 4.7 ps, 1.8%; branch 3 at q = (1/9, 0, 1/13), ×6, 34 cm⁻¹, 3.2 km/s, 1.7 ps, 1.5%; branch 2 at q = (0, 1/9, 1/13), ×6, 17 cm⁻¹, 1.7 km/s, 5.5 ps, 1.3%; branch 1 at q = (0, 1/9, 1/13), ×6, 16 cm⁻¹, 1.7 km/s, 5.2 ps, 1.3%; branch 2 at q = (1/9, 1/9, 1/13), ×12, 28 cm⁻¹, 2.1 km/s, 2.1 ps, 1.2%. The modes nearest Γ also stand for the longer waves that the mesh misses, so their shares, and those of the lowest frequencies, depend on the mesh. The four-phonon rates are sampled at random, so the lifetime and share of a mode that is scattered mostly that way can be far off.", "It would be 27% higher without four-phonon scattering, the same with one isotope of each element, and the same by relaxation times. Tunnelling between modes gives 54% of it, or 0.38 W/(m K), which is left out of the shares of the heat above. Our own correction for the longest sound waves, which phono3py's mesh samples poorly, gives 4% of the conductivity. In grains of 100 nm, whose walls scatter every phonon, it is 0.69 W/(m K), or 99% as much. That includes 0.38 W/(m K) of tunnelling, which was calculated again with the walls' scattering added to the modes' widths. Of the heat in those grains, tunnelling aside, half is carried below 88 cm⁻¹ and nine tenths below 452, and the lowest three branches carry 39%. With tunnelling, the conductivity within such a grain is 0.73 W/(m K) along a, 0.73 along b and 0.61 along c. Tunnelling isn't calculated again for the mean values without four-phonon scattering and with one isotope of each element, but is held at 0.38 W/(m K).", "By the fitted force constants, the lowest optical mode at Γ is 48 cm⁻¹, moving the atoms mostly along c, with 66% of its kinetic energy on In, 21% on F (13% on F1) and 12% on V; and the lowest mode of the waves that double the cell, at L, is 30 cm⁻¹, with 63% of its kinetic energy on In and 31% on Ba. Under 40 cm⁻¹ the fit can be off by tens of cm⁻¹, and can hide a weak instability. A mode can be low because its atoms are heavy, so these shares needn't show which atom is held most loosely.", "At 300 K its phonons are strongly damped. Heat then also shifts their frequencies, which is left out, and can change the value by a third or more.", "A separate calculation of its harmonic spectrum, by frozen waves, found no imaginary mode at its own wavevectors.", "The remaining notes are on the crystal's structure and ground state.", "The magnetic order is undecided, since the lowest states are too close to rank with confidence.", "The gap depends on the order: in r²SCAN+U and on the same k-points, another state, with opposed spins and no net moment, has a gap that is 0.10 eV wider."]}, "run_times": {"this_property": ["Drawing of randomly displaced supercells: 1 s on 4 vCPUs (AMD EPYC).", "r²SCAN+U single point, 162 runs (spin-polarised): from 16 s (27 atoms, 18 k-points) to 64 s (45 atoms, 16 k-points) on 16 vCPUs, summing to 88 min.", "PBEsol+U single point, 5 runs (9 atoms, spin-polarised): from 7 s (48 k-points, light settings) to 19 s (384 k-points) on 4 vCPUs (AMD EPYC), summing to 51 s.", "PBEsol+U search for the lowest filling of the orbitals, 2 runs (9 atoms, 36 k-points, spin-polarised, light settings): 7 to 19 s each on 4 vCPUs (AMD EPYC).", "PBEsol+U relaxation (9 atoms, 80 k-points, spin-polarised, 8 steps): 20 s on 4 vCPUs (AMD EPYC).", "PBEsol+U single point with band energies, 2 runs (9 atoms, 384 k-points, spin-polarised): 23 s (bands at 41 k-points) and 34 s (bands at 88 k-points) on 4 vCPUs (AMD EPYC).", "PBEsol+U DFPT permittivity and Born charges with their ground state (9 atoms, 150 k-points, further k-points of its own for the field's response, spin-polarised): 23 s on 16 vCPUs (AMD EPYC).", "phono3py and FourPhonon, phonon Boltzmann transport with three-phonon scattering and randomly sampled four-phonon processes, after a fit of force constants to given forces (9 atoms, 1,053 three-phonon q-points): 5.3 min on 16 vCPUs (AMD EPYC).", "Together these used 25 vCPU-hours."]}}